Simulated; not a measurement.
{"subject": "Diffusion of one Ge adatom on bare TiC(100)", "series": ["Adatoms on bare TiC(100), in which the adatom changes", "Ge adatoms on bare faces of compounds and semiconductors, in which the substrate changes"], "substrate": "The cell has Ti₃₆C₃₆ and one adatom, in 9.17 × 9.17 Å at 90°, and is 22.0 Å high. The slab was cut from the bulk crystal, with 4 atomic layers. The lowest 2 are held at the bulk's places. Its lattice constants are r²SCAN+rVV10's. The clean slab was relaxed in each semilocal method, also from one random shake, which found nothing lower by over 0.02 eV.", "method": {"r²SCAN+rVV10": "Plane-wave PAW in the DFT code, with a cutoff of 450 eV (the middle of a smooth one), 4 × 4 k-points shifted off Γ, Gaussian smearing of 0.15 eV extrapolated to zero, and a dipole correction. Spin is collinear, with a free moment. Each site and saddle is converged to 0.03 eV/Å on DFT's own forces, and each saddle's DFT curvature along its path is negative or nearly zero, unless a doubt says otherwise. Forces had an SCF tolerance of 1e-6 eV an atom, which is looser than the default. Each energy had the default, and the program's search for lower electronic states.", "rev-vdW-DF2": "Converged in the same way in the same cell, with a cutoff of 420 eV. Its points began at r²SCAN+rVV10's, and it had no search of its own for other sites or paths.", "RPBE": "Converged in the same way in the same cell, with a cutoff of 420 eV. Its points began at r²SCAN+rVV10's, and it had no search of its own for other sites or paths.", "search": "The learned potential PET-MAD-S v1.6.0 and then PET-OMAD-S v1.0.0, corrected to this case's 11 r²SCAN+rVV10 points, proposed the structures. From 6 unlike places it found 2 sites and traced 2 paths between sites. Exchange with the surface's atoms isn't covered. Every energy here is DFT's, but which sites a saddle joins, and the stability of each point in other directions, rest on that corrected potential.", "left_out": "The energies have no zero-point or thermal part, and no spin–orbit coupling. The cell is neutral, and the surface has no defects but those named."}, "known_errors": ["Against 87 measured barriers on flat faces, mostly of metals, r²SCAN+rVV10's median error is 26% (0.08 eV), more often too high than too low, which misses our mark of 20%. Between cases that share an adatom or a substrate and differ by over 0.1 eV, it has the right order in 169 of 186 pairs, with a mean error of 47% of the mean difference. The measurements have errors too, and those of different laboratories sometimes differ severalfold. Only 9 of them aren't on metals (Ge(001), Si(001), TiO2(110), graphene), and there the median error is 31% (0.09 eV), or 26% in PBEsol.", "Against 26 measured adsorption energies of metal atoms, nearly all on metals, r²SCAN+rVV10's median error is 26% (0.53 eV; always guessing the measured median gives 15%), and it binds too strongly in 21. That misses our mark of 10%.", "A harder search from other starts, begun on another potential, was made for 19 random cases of this sort (4 slower ones, on the less symmetric faces above all, had not ended, and may do worse). It changed 1 of 18 barriers by over 0.03 eV (+0.12 eV), and 3 more had a value in only one of the searches. Rearranged structures are only met by chance, and it met one over 0.1 eV below the usual search's lowest in 4 of those cases. In one its lowest site was 0.1 eV (3%) lower.", "Thicker or wider slabs of this sort weren't tried with an adatom."], "meanings": "An adsorption energy is from the clean slab and the free atom, and is negative where the atom binds. A barrier for hopping is the highest saddle on the lowest route that was found from the adatom's lowest site to a copy of it, less that site's energy. A structure counts as rearranged, and not as a site, if an atom of the slab has left its place, or if the adatom lies over 2 Å below where it would touch the slab from above (by covalent radii).", "energies_eV": {"barrier for hopping, in the easiest direction": {"r²SCAN+rVV10": 0.136, "rev-vdW-DF2": 0.139, "RPBE": 0.113}, "adsorption energy": {"r²SCAN+rVV10": -3.446, "rev-vdW-DF2": -3.445, "RPBE": -2.762}}, "agreement_between_methods": ["The barrier for hopping spans 0.026 eV among these 3 methods, or 20% of their mean size.", "The adsorption energy spans 0.684 eV among these 3 methods, or 21% of their mean size.", "They agree on the sign of each energy that more than one of them gives."], "rates_per_second": {"about": "At 25, 100, 250 and 400 °C, for crossing one copy of that saddle from the site that its barrier counts from, by transition-state theory with no tunnelling or recrossing. Every method takes r²SCAN+rVV10's prefactors, which treat the adatom alone, on a held slab, as a quantum harmonic oscillator. The prefactors haven't been checked against measurements, and an error of 0.1 eV in a barrier changes a rate 49-fold at 25 °C and 5.6-fold at 400 °C.", "hopping, in the easiest direction": {"prefactor": "1.4e12, 1.4e12, 1.4e12, 1.4e12 (from vibrations of 2.0, 2.0 and 7.8 THz at the site, and 3.4 and 6.6 THz across the saddle)", "note": "The barrier is under 3 kT from 250 °C in RPBE, and from 400 °C in r²SCAN+rVV10 and rev-vdW-DF2. The motion is then no longer by separate hops, and the rate is only a scale.", "r²SCAN+rVV10": "6.9e9, 2.0e10, 6.6e10, 1.3e11", "rev-vdW-DF2": "6.1e9, 1.8e10, 6.2e10, 1.2e11", "RPBE": "1.7e10, 4.1e10, 1.1e11, 1.9e11", "fastest_over_slowest": "2.8, 2.2, 1.8, 1.6"}}, "routes_in_r²SCAN+rVV10": {"barrier for hopping, in the easiest direction": "Routes of this height span the whole plane. On the corrected potential one of them has 2 moves, of 1.5 and 1.5 Å, and advances by (0.0, -3.1) Å."}, "sites_and_saddles_in_r²SCAN+rVV10": {"lowest site": {"nearest_neighbours_A": "1 C at 1.89, 4 Ti at 2.98", "height_over_the_clean_slab's_outermost_atom_A": 1.9, "most_displaced_atom_of_the_slab": "Ti, by 0.05 Å", "adatom's_Bader_charge_e": 0.3, "adatom's_Hirshfeld_moment_muB": 0.0, "change_in_the_work_function_eV": -0.01, "atoms_around_the_adatom_A": "Ge 0.00 0.00 0.00; C 0.00 0.00 -1.89; Ti -1.56 -1.56 -1.99; Ti -1.56 1.56 -1.99; Ti 1.56 -1.56 -1.99; Ti 1.56 1.56 -1.99; C -3.08 0.00 -1.90; C 0.00 -3.08 -1.90; C 3.08 0.00 -1.90; C 0.00 3.08 -1.90; Ti 0.00 0.00 -4.09"}, "saddle of the hop": {"energy_over_the_lowest_site_eV": 0.136, "nearest_neighbours_A": "1 C at 2.00, 2 Ti at 2.63", "height_over_the_clean_slab's_outermost_atom_A": 1.87, "most_displaced_atom_of_the_slab": "C, by 0.10 Å", "adatom's_Bader_charge_e": 0.26, "adatom's_Hirshfeld_moment_muB": 0.28, "cell's_moment_muB": 0.6, "change_in_the_work_function_eV": 0.03, "adatom's_rough_share_of_the_motion_along_the_path": 0.91, "atoms_around_the_adatom_A": "Ge 0.00 0.00 0.00; C -0.94 0.00 -1.76; Ti 0.61 -1.61 -1.99; Ti 0.61 1.61 -1.99; C 2.11 0.00 -1.77; Ti -2.48 -1.55 -1.95; Ti -2.48 1.55 -1.95; C -0.94 -3.08 -1.89; C -0.94 3.08 -1.89; Ti -0.93 0.00 -4.06; C 2.12 -3.07 -1.88; C 2.12 3.07 -1.88"}, "other site 1": {"energy_over_the_lowest_site_eV": 0.089, "nearest_neighbours_A": "2 C at 2.22, 2 Ti at 2.54", "height_over_the_clean_slab's_outermost_atom_A": 1.82, "most_displaced_atom_of_the_slab": "C, by 0.17 Å", "adatom's_Bader_charge_e": 0.23, "adatom's_Hirshfeld_moment_muB": 0.0, "change_in_the_work_function_eV": 0.18, "atoms_around_the_adatom_A": "Ge 0.00 0.00 0.00; C -1.48 0.00 -1.65; C 1.48 0.00 -1.65; Ti 0.00 -1.63 -1.95; Ti 0.00 1.63 -1.95; C 1.53 3.08 -1.84; C -1.53 3.08 -1.84; C 1.53 -3.08 -1.84; C -1.53 -3.08 -1.84; Ti 3.05 1.54 -1.89; Ti -3.05 1.54 -1.89; Ti 3.05 -1.54 -1.89; Ti -3.05 -1.54 -1.89"}}, "clean_surface": {"work_function_eV": {"r²SCAN+rVV10": 4.51, "rev-vdW-DF2": 4.66, "RPBE": 4.27}, "top_layer's_d_band_centre_from_the_Fermi_level_eV": {"r²SCAN+rVV10": {"Ti": 1.91}}}, "free_atom": {"moment_muB": {"r²SCAN+rVV10": 2.0, "rev-vdW-DF2": 2.0, "RPBE": 2.0}}, "run_times": ["r²SCAN+rVV10 relaxation of a clean slab (72 atoms): 227 s on 16 vCPUs (AMD EPYC).", "search for sites and paths on the learned potential PET-MAD-S v1.6.0 (73 atoms): 39 s on 8 vCPUs (Intel Xeon).", "r²SCAN+rVV10 single points that steer the search in the DFT code (73 atoms): 17 s on one H100.", "search for sites and paths on the learned potential PET-OMAD-S v1.0.0, corrected to the DFT points so far, 2 runs (73 atoms): 86 to 150 s each on 8 vCPUs (AMD EPYC, Intel Xeon).", "r²SCAN+rVV10 points that settle a minimum, and its search for lower states, in the DFT code, 2 runs (73 atoms): 54 to 67 s each on one H100.", "r²SCAN+rVV10 points that settle a saddle, and its search for lower states, in the DFT code (73 atoms): 101 s on one H100.", "r²SCAN+rVV10 single point of a clean slab, with the search for lower states, in the DFT code (72 atoms): 916 s on 16 vCPUs (Intel Xeon).", "r²SCAN+rVV10 states of a free atom in the DFT code (1 atoms): 199 s on 8 vCPUs (Intel Xeon).", "r²SCAN+rVV10 single points for the adatom's vibrations in the DFT code, 2 runs (73 atoms): 32 to 38 s each on one H100.", "rev-vdW-DF2 relaxation of a clean slab, 2 runs (72 atoms): 14 to 147 s each on 16 vCPUs (AMD EPYC).", "rev-vdW-DF2 single point of a clean slab, with the search for lower states, in the DFT code (72 atoms): 226 s on 16 vCPUs (Intel Xeon).", "rev-vdW-DF2 states of a free atom in the DFT code (1 atoms): 137 s on 8 vCPUs (AMD EPYC 9755).", "rev-vdW-DF2 points that settle a minimum, and its search for lower states, in the DFT code, 2 runs (73 atoms): 35 to 40 s each on one H100.", "rev-vdW-DF2 points that settle a saddle, and its search for lower states, in the DFT code (73 atoms): 50 s on one H100.", "RPBE relaxation of a clean slab, 2 runs (72 atoms): 15 to 129 s each on 16 vCPUs (AMD EPYC).", "RPBE single point of a clean slab, with the search for lower states, in the DFT code (72 atoms): 181 s on 16 vCPUs (Intel Xeon).", "RPBE states of a free atom in the DFT code (1 atoms): 73 s on 8 vCPUs (AMD EPYC 9755).", "RPBE points that settle a minimum, and its search for lower states, in the DFT code, 2 runs (73 atoms): 31 to 42 s each on one H100.", "RPBE points that settle a saddle, and its search for lower states, in the DFT code (73 atoms): 52 s on one H100."]}